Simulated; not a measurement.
{"material": "Sr₀.₅Pb₀.₅Zr₀.₅Ti₀.₅O₃/SrHfO₃ on PrScO₃(001)", "family": "junctions of perovskite oxides", "design": {"substrate": "PrScO3", "face": "001", "first": "Sr0.5Pb0.5Zr0.5Ti0.5O3", "second": "SrHfO3"}, "junction": "Sr₀.₅Pb₀.₅Zr₀.₅Ti₀.₅O₃/SrHfO₃ on PrScO₃(001)", "structure": "perovskite", "substrate": "PrScO₃", "face": "(001)", "method": {"program": "dft", "version": "0.2.0 for most permittivities and relaxations of superlattices", "settings": "PAW at 520 eV. Each layer is relaxed in r²SCAN as a strained bulk crystal. Its band edges are those of a dielectric-dependent hybrid, which is PBE0 with its share of exact exchange set once to the inverse of the layer's electronic permittivity in r²SCAN. r²SCAN adds the shifts from a finer k-mesh and from spin–orbit coupling. The potentials at the atoms of an r²SCAN superlattice line up the two layers, whose middles are held while the interfaces relax, and the barriers are the mean of its two interfaces'."}, "check_against_measurements": {"summary": "The barrier for holes was compared with five measured junctions (Schafranek et al., 2011; Treske et al., 2015; Baniecki et al., 2017; Kim et al., 2019; Hoffmann et al., 2026), which are too few for a verdict. Two of the five are photoemission values that their authors think 0.3 and 0.4 eV too small, and two more junctions were left out since laboratories disagree. Its mean error was 0.58 eV in a value, more than the measured values' mean size of 0.34 eV, and 0.43 eV in a change between two junctions, which beats predicting no change (0.73 eV) only through one of the five. Two barriers calculated as 1.1 eV were measured as 0.16 and 0.30 eV, and one calculated as −0.54 eV as 0.15 eV. HSE06, which hadn't been chosen beforehand, did better on the same five, with 0.37 eV in a value and 0.16 eV in a change. The barrier for electrons did worse than predicting no change, with a mean error of 1.2 eV on six junctions, whose values were derived from valence offsets and gaps, or from tunnelling fits that their authors call underestimates (Kim et al., 2017 and 2019; Cho et al., 2021). Alloys and the gaps are unchecked.", "properties": {"barrier for holes": {"bar": "missed, with too few cases, an error in a change of 0.43 eV, against a bar of 0.35 and 0.73 for predicting no change, and an error in a value of 0.58 eV, against a bar of 0.17", "least_change_taken_as_resolved": "0.75 eV"}}, "failed": {"barrier for electrons": "an error in a change of 0.83 eV, against a bar of 0.13 and 0.27 for predicting no change"}}, "warnings": "An alloy is one small ordered cell, the interfaces are undoped, and the atoms don't vibrate. Whether a layer could be grown, or would relax its strain, separate or take another structure, is untested. Each bulk layer keeps a centre of inversion, so a ferroelectric is calculated unpolarised. The superlattice's free planes can polarise. In five junctions with a titanate, barring their moves in the plane changed the r²SCAN line-up by up to 0.05 eV. Relaxed in the DFT code's r²SCAN, eleven alloys' lattice constants lay from 0.1% below to 0.8% above the interpolated ones, so an alloy's strains can be out by that much. Two B cations in equal amounts are in rock-salt order, whose gap may be far from a random alloy's. The layers share an AO plane at one interface and a BO₂ plane at the other, and the barriers are the mean of the two. Those planes leave no charge even where the cations' valences differ, so any electron gas is left out.", "definitions": "The barrier for electrons is the second layer's conduction edge less the first's, and that for holes is the first's valence edge less the second's. Of the four methods, the last is the result, and the only one that the check against measurements speaks of. The substrate only sets the lattice in the plane. Strain is positive under tension, against a lattice that in an alloy is interpolated linearly between calculated ones.", "barriers_from_the_first_layer_into_the_second_eV": {"r²SCAN": {"electrons": 1.582, "holes": 0.743}, "HSE06": {"electrons": 1.502, "holes": 1.069}, "dielectric-dependent hybrid": {"electrons": 1.754, "holes": 1.386}, "that hybrid with spin–orbit coupling": {"electrons": 1.725, "holes": 1.351}}, "calculated_alignment": "straddling (type I)", "layers": [{"material": "Sr₀.₅Pb₀.₅Zr₀.₅Ti₀.₅O₃", "is_an_ordered_model_of_an_alloy": true, "strains_along_the_cell_vectors_in_the_plane_percent": [0.39, 0.39], "principal_strains_in_the_plane_percent": [0.39, 0.39], "strain_along_the_growth_percent": -0.34, "mean_bonds_A": {"Zr–O": 2.094, "Ti–O": 1.972}, "mean_B_O_B_angles_degrees": {"in the plane": 164.9, "across the plane": 162.3}, "electronic_permittivity_r2scan": 5.69, "share_of_exact_exchange": 0.176, "orbitals_of_the_edges_r2scan": {"valence": {"O 2p": 0.766, "Pb 6s": 0.227}, "conduction": {"O 2p": 0.014, "Zr 4d": 0.236, "Ti 3d": 0.711, "Pb 6p": 0.035}}, "gap_eV": {"r²SCAN": 2.364, "HSE06": 3.202, "dielectric-dependent hybrid": 3.333, "that hybrid with spin–orbit coupling": 3.294}, "structure_before_relaxing_A": {"symbols": ["O", "O", "O", "O", "O", "O", "O", "O", "O", "O", "O", "O", "Zr", "Ti", "Ti", "Zr", "Sr", "Pb", "Sr", "Pb"], "cell": [[5.708, 0.0, 0.0], [0.0, 5.708, 0.0], [0.0, 0.0, 8.023388]], "positions": [[1.2843, 1.5697, -0.200565], [4.1383, 1.2843, 0.200565], [1.5697, 4.4237, -0.200565], [4.4237, 4.1383, 0.200565], [0.285428, 0.0, 2.005847], [2.568572, 2.854, 2.005847], [1.2843, 1.5697, 4.212259], [4.1383, 1.2843, 3.811129], [1.5697, 4.4237, 4.212259], [4.4237, 4.1383, 3.811129], [-0.285428, 0.0, 6.017541], [3.139428, 2.854, 6.017541], [0.0, 0.0, 0.0], [2.854, 2.854, 0.0], [0.0, 0.0, 4.011694], [2.854, 2.854, 4.011694], [2.854, 0.0, 2.005847], [0.0, 2.854, 2.005847], [2.854, 0.0, 6.017541], [0.0, 2.854, 6.017541]]}, "structure_after_relaxing_A": {"symbols": ["O", "O", "O", "O", "O", "O", "O", "O", "O", "O", "O", "O", "Zr", "Ti", "Ti", "Zr", "Sr", "Pb", "Sr", "Pb"], "cell": [[5.708, 0.0, 0.0], [0.0, 5.708, 0.0], [-0.02306, -0.01434, 8.014289]], "positions": [[1.380267, 1.524154, 7.749931], [4.128119, 1.359756, 0.204313], [1.556821, 4.333904, 7.809976], [4.304673, 4.169506, 0.264359], [0.310343, 0.045204, 2.067425], [2.543894, 2.841467, 1.940052], [1.307304, 1.44229, 4.270995], [4.216054, 1.28103, 3.798771], [1.468886, 4.41263, 4.215518], [4.377636, 4.25137, 3.743294], [5.374597, -0.059544, 5.946864], [3.141046, 2.852193, 6.074237], [-0.0, -0.0, 0.0], [2.854, 2.854, 0.0], [-0.01153, -0.00717, 4.007145], [2.84247, 2.84683, 4.007145], [2.861694, -0.059661, 1.99993], [-0.060784, 2.811801, 2.006514], [2.823247, 0.045321, 6.014359], [0.037724, 2.881859, 6.007775]]}}, {"material": "SrHfO₃", "is_an_ordered_model_of_an_alloy": false, "strains_along_the_cell_vectors_in_the_plane_percent": [-1.25, -1.25], "principal_strains_in_the_plane_percent": [-1.25, -1.25], "strain_along_the_growth_percent": 0.79, "mean_bonds_A": {"Hf–O": 2.073}, "mean_B_O_B_angles_degrees": {"in the plane": 156.0, "across the plane": 159.4}, "electronic_permittivity_r2scan": 4.09, "share_of_exact_exchange": 0.245, "orbitals_of_the_edges_r2scan": {"valence": {"O 2p": 0.978, "Hf 5p": 0.009, "Hf 4f": 0.01}, "conduction": {"O 2p": 0.024, "Hf 5d": 0.975}}, "gap_eV": {"r²SCAN": 4.689, "HSE06": 5.773, "dielectric-dependent hybrid": 6.473, "that hybrid with spin–orbit coupling": 6.371}, "structure_before_relaxing_A": {"symbols": ["O", "O", "O", "O", "O", "O", "O", "O", "O", "O", "O", "O", "Hf", "Hf", "Hf", "Hf", "Sr", "Sr", "Sr", "Sr"], "cell": [[5.708, 0.0, 0.0], [0.0, 5.708, 0.0], [0.0, 0.0, 8.235708]], "positions": [[1.2843, 1.5697, -0.205897], [4.1383, 1.2843, 0.205897], [1.5697, 4.4237, -0.205897], [4.4237, 4.1383, 0.205897], [0.285395, 0.0, 2.058927], [2.568605, 2.854, 2.058927], [1.2843, 1.5697, 4.323751], [4.1383, 1.2843, 3.911958], [1.5697, 4.4237, 4.323751], [4.4237, 4.1383, 3.911958], [-0.285395, 0.0, 6.176781], [3.139395, 2.854, 6.176781], [0.0, 0.0, 0.0], [2.854, 2.854, 0.0], [0.0, 0.0, 4.117854], [2.854, 2.854, 4.117854], [2.854, 0.0, 2.058927], [0.0, 2.854, 2.058927], [2.854, 0.0, 6.176781], [0.0, 2.854, 6.176781]]}, "structure_after_relaxing_A": {"symbols": ["O", "O", "O", "O", "O", "O", "O", "O", "O", "O", "O", "O", "Hf", "Hf", "Hf", "Hf", "Sr", "Sr", "Sr", "Sr"], "cell": [[5.708, 0.0, 0.0], [0.0, 5.708, 0.0], [0.0, 0.0, 8.238701]], "positions": [[1.195882, 1.658432, 7.960805], [4.049882, 1.195568, 0.277896], [1.658118, 4.512432, 7.960805], [4.512118, 4.049568, 0.277896], [0.364803, 0.0804, 2.059675], [2.489197, 2.9344, 2.059675], [1.195882, 1.658432, 4.397246], [4.049882, 1.195568, 3.841455], [1.658118, 4.512432, 4.397246], [4.512118, 4.049568, 3.841455], [5.343197, -0.0804, 6.179026], [3.218803, 2.7736, 6.179026], [0.0, 0.0, -0.0], [2.854, 2.854, -0.0], [0.0, 0.0, 4.119351], [2.854, 2.854, 4.119351], [2.878496, -0.150688, 2.059675], [-0.024496, 2.703312, 2.059675], [2.829504, 0.150688, 6.179026], [0.024496, 3.004688, 6.179026]]}}], "superlattice": {"thicknesses_A": {"Sr₀.₅Pb₀.₅Zr₀.₅Ti₀.₅O₃": 22.0, "SrHfO₃": 26.8}, "atoms_held": [1, 3, 6, 8, 11, 14, 17, 20, 23, 26, 29, 31, 34, 36, 39, 42, 45, 48, 51, 53, 56, 59, 63, 66, 70, 73, 76, 79, 82, 85, 89, 92, 95, 98, 102, 105, 108, 111, 115, 118], "structure_before_relaxing_A": {"symbols": ["O", "O", "O", "O", "O", "O", "O", "O", "O", "O", "O", "O", "O", "O", "O", "O", "O", "O", "O", "O", "O", "O", "O", "O", "O", "O", "O", "O", "O", "O", "O", "O", "O", "Zr", "Zr", "Zr", "Ti", "Ti", "Ti", "Ti", "Ti", "Zr", "Zr", "Zr", "Sr", "Sr", "Sr", "Pb", "Pb", "Pb", "Sr", "Sr", "Pb", "Pb", "Pb", "O", "O", "O", "O", "O", "O", "O", "O", "O", "O", "O", "O", "O", "O", "O", "O", "O", "O", "O", "O", "O", "O", "O", "O", "O", "O", "O", "O", "O", "O", "O", "O", "O", "O", "O", "O", "O", "O", "O", "Hf", "Hf", "Hf", "Hf", "Hf", "Hf", "Hf", "Hf", "Hf", "Hf", "Hf", "Hf", "Hf", "Sr", "Sr", "Sr", "Sr", "Sr", "Sr", "Sr", "Sr", "Sr", "Sr", "Sr", "Sr", "Sr"], "cell": [[5.708, 0.0, 0.0], [0.0, 5.708, 0.0], [-0.063415, -0.039435, 48.815073]], "positions": [[1.339912, 1.499059, 48.550715], [1.380267, 1.524154, 7.749931], [1.357207, 1.509814, 15.76422], [4.105059, 1.345416, 8.218602], [4.081999, 1.331076, 16.232891], [1.516466, 4.308809, 48.61076], [1.556821, 4.333904, 7.809976], [1.533761, 4.319564, 15.824265], [4.281613, 4.155166, 8.278648], [4.258553, 4.140826, 16.292937], [0.310343, 0.045204, 2.067425], [0.287283, 0.030864, 10.081714], [0.264223, 0.016524, 18.096003], [2.543894, 2.841467, 1.940052], [2.520834, 2.827127, 9.954341], [2.497774, 2.812787, 17.96863], [1.307304, 1.44229, 4.270995], [1.284244, 1.42795, 12.285284], [1.261184, 1.41361, 20.299573], [4.216054, 1.28103, 3.798771], [4.192994, 1.26669, 11.81306], [4.169934, 1.25235, 19.827349], [1.468886, 4.41263, 4.215518], [1.445826, 4.39829, 12.229807], [1.422766, 4.38395, 20.244096], [4.377636, 4.25137, 3.743294], [4.354576, 4.23703, 11.757583], [4.331516, 4.22269, 19.771872], [5.374597, 5.648456, 5.946864], [5.351537, 5.634116, 13.961153], [3.141046, 2.852193, 6.074237], [3.117986, 2.837853, 14.088526], [3.094926, 2.823513, 22.102815], [-0.0, 0.0, -0.0], [5.68494, 5.69366, 8.014289], [5.66188, 5.67932, 16.028578], [2.83094, 2.83966, 8.014289], [2.80788, 2.82532, 16.028578], [5.69647, 5.70083, 4.007145], [5.67341, 5.68649, 12.021434], [5.65035, 5.67215, 20.035723], [2.84247, 2.84683, 4.007145], [2.81941, 2.83249, 12.021434], [2.79635, 2.81815, 20.035723], [2.861694, 5.648339, 1.99993], [2.838634, 5.633999, 10.014219], [2.815574, 5.619659, 18.028508], [5.647216, 2.811801, 2.006514], [5.624156, 2.797461, 10.020803], [5.601096, 2.783121, 18.035092], [2.823247, 0.045321, 6.014359], [2.800187, 0.030981, 14.028648], [0.037724, 2.881859, 6.007775], [0.014664, 2.867519, 14.022064], [-0.008396, 2.853179, 22.036353], [1.132467, 1.618997, 23.821074], [1.132467, 1.618997, 32.059775], [1.132467, 1.618997, 40.298476], [3.986467, 1.156133, 24.376866], [3.986467, 1.156133, 32.615567], [3.986467, 1.156133, 40.854268], [4.049882, 1.195568, 0.277896], [1.594703, 4.472997, 23.821074], [1.594703, 4.472997, 32.059775], [1.594703, 4.472997, 40.298476], [4.448703, 4.010133, 24.376866], [4.448703, 4.010133, 32.615567], [4.448703, 4.010133, 40.854268], [4.512118, 4.049568, 0.277896], [0.301388, 0.040965, 26.158645], [0.301388, 0.040965, 34.397346], [0.301388, 0.040965, 42.636047], [2.425782, 2.894965, 26.158645], [2.425782, 2.894965, 34.397346], [2.425782, 2.894965, 42.636047], [1.132467, 1.618997, 28.496216], [1.132467, 1.618997, 36.734917], [1.132467, 1.618997, 44.973618], [3.986467, 1.156133, 27.940425], [3.986467, 1.156133, 36.179126], [3.986467, 1.156133, 44.417827], [1.594703, 4.472997, 28.496216], [1.594703, 4.472997, 36.734917], [1.594703, 4.472997, 44.973618], [4.448703, 4.010133, 27.940425], [4.448703, 4.010133, 36.179126], [4.448703, 4.010133, 44.417827], [5.279782, 5.588165, 22.039295], [5.279782, 5.588165, 30.277996], [5.279782, 5.588165, 38.516697], [5.279782, 5.588165, 46.755398], [3.155388, 2.734165, 30.277996], [3.155388, 2.734165, 38.516697], [3.155388, 2.734165, 46.755398], [5.644585, 5.668565, 24.09897], [5.644585, 5.668565, 32.337671], [5.644585, 5.668565, 40.576372], [2.790585, 2.814565, 24.09897], [2.790585, 2.814565, 32.337671], [2.790585, 2.814565, 40.576372], [2.854, 2.854, -0.0], [5.644585, 5.668565, 28.218321], [5.644585, 5.668565, 36.457022], [5.644585, 5.668565, 44.695723], [2.790585, 2.814565, 28.218321], [2.790585, 2.814565, 36.457022], [2.790585, 2.814565, 44.695723], [2.815081, 5.517877, 26.158645], [2.815081, 5.517877, 34.397346], [2.815081, 5.517877, 42.636047], [5.620089, 2.663877, 26.158645], [5.620089, 2.663877, 34.397346], [5.620089, 2.663877, 42.636047], [2.766089, 0.111253, 22.039295], [2.766089, 0.111253, 30.277996], [2.766089, 0.111253, 38.516697], [2.766089, 0.111253, 46.755398], [-0.038919, 2.965253, 30.277996], [-0.038919, 2.965253, 38.516697], [-0.038919, 2.965253, 46.755398]]}, "structure_after_relaxing_A": {"symbols": ["O", "O", "O", "O", "O", "O", "O", "O", "O", "O", "O", "O", "O", "O", "O", "O", "O", "O", "O", "O", "O", "O", "O", "O", "O", "O", "O", "O", "O", "O", "O", "O", "O", "Zr", "Zr", "Zr", "Ti", "Ti", "Ti", "Ti", "Ti", "Zr", "Zr", "Zr", "Sr", "Sr", "Sr", "Pb", "Pb", "Pb", "Sr", "Sr", "Pb", "Pb", "Pb", "O", "O", "O", "O", "O", "O", "O", "O", "O", "O", "O", "O", "O", "O", "O", "O", "O", "O", "O", "O", "O", "O", "O", "O", "O", "O", "O", "O", "O", "O", "O", "O", "O", "O", "O", "O", "O", "O", "O", "Hf", "Hf", "Hf", "Hf", "Hf", "Hf", "Hf", "Hf", "Hf", "Hf", "Hf", "Hf", "Hf", "Sr", "Sr", "Sr", "Sr", "Sr", "Sr", "Sr", "Sr", "Sr", "Sr", "Sr", "Sr", "Sr"], "cell": [[5.708, 0.0, 0.0], [0.0, 5.708, 0.0], [-0.063415, -0.039435, 48.815073]], "positions": [[1.134686, 1.620794, 48.446689], [1.380267, 1.524154, 7.749931], [1.383274, 1.492759, 15.778535], [4.105059, 1.345416, 8.218602], [4.132656, 1.403407, 16.249042], [1.598533, 4.479847, 48.508024], [1.556821, 4.333904, 7.809976], [1.489995, 4.301898, 15.80206], [4.281613, 4.155166, 8.278648], [4.184984, 4.225313, 16.261184], [0.298396, -0.128625, 2.06751], [0.287283, 0.030864, 10.081714], [0.254897, 0.111987, 18.09492], [2.539487, 2.908862, 1.985019], [2.520834, 2.827127, 9.954341], [2.498845, 2.843258, 17.958188], [1.377644, 1.32484, 4.241266], [1.284244, 1.42795, 12.285284], [1.299808, 1.440765, 20.262416], [4.23974, 1.259055, 3.83818], [4.192994, 1.26669, 11.81306], [4.237544, 1.390571, 19.785863], [1.410098, 4.308356, 4.27316], [1.445826, 4.39829, 12.229807], [1.39104, 4.425959, 20.22389], [4.338336, 4.247022, 3.783005], [4.354576, 4.23703, 11.757583], [4.242032, 4.383865, 19.840634], [5.375733, 5.579165, 5.956251], [5.351537, 5.634116, 13.961153], [3.145429, 2.847359, 6.092405], [3.117986, 2.837853, 14.088526], [3.090545, 2.770333, 22.074865], [-0.018108, 0.05805, -0.040586], [5.68494, 5.69366, 8.014289], [5.65976, 5.655627, 16.019665], [2.83094, 2.83966, 8.014289], [2.814416, 2.842248, 16.024539], [5.692779, 5.747163, 4.019426], [5.67341, 5.68649, 12.021434], [5.654062, 5.632897, 20.045339], [2.846918, 2.84149, 4.036169], [2.81941, 2.83249, 12.021434], [2.793588, 2.846049, 20.017604], [2.843587, 5.644672, 2.069117], [2.838634, 5.633999, 10.014219], [2.813959, 5.659987, 18.018921], [5.688154, 3.033308, 2.056181], [5.624156, 2.797461, 10.020803], [5.622234, 2.624158, 18.031679], [2.8265, 0.035492, 6.029797], [2.800187, 0.030981, 14.028648], [0.031801, 2.98407, 6.017869], [0.014664, 2.867519, 14.022064], [-0.048199, 2.637831, 22.012776], [1.109717, 1.655922, 23.900475], [1.132467, 1.618997, 32.059775], [1.135144, 1.618155, 40.283123], [3.996781, 1.169505, 24.367377], [3.986467, 1.156133, 32.615567], [3.990683, 1.165056, 40.846753], [3.960664, 1.12767, 0.185438], [1.659272, 4.54332, 23.884813], [1.594703, 4.472997, 32.059775], [1.589454, 4.472315, 40.283864], [4.439402, 4.036857, 24.414469], [4.448703, 4.010133, 32.615567], [4.441275, 4.019521, 40.84696], [4.542279, 4.006159, 0.176048], [0.295251, 0.047598, 26.161203], [0.301388, 0.040965, 34.397346], [0.311267, 0.049852, 42.613939], [2.428283, 2.893434, 26.178669], [2.425782, 2.894965, 34.397346], [2.410163, 2.901964, 42.611587], [1.137821, 1.616042, 28.504463], [1.132467, 1.618997, 36.734917], [1.134489, 1.621089, 44.947788], [3.993161, 1.160525, 27.9499], [3.986467, 1.156133, 36.179126], [3.989178, 1.171406, 44.375305], [1.596335, 4.473369, 28.504602], [1.594703, 4.472997, 36.734917], [1.579472, 4.471341, 44.945468], [4.451882, 4.010447, 27.949127], [4.448703, 4.010133, 36.179126], [4.435322, 4.027987, 44.372996], [5.352823, 5.817662, 22.010065], [5.279279, 5.587646, 30.281094], [5.279782, 5.588165, 38.516697], [5.268048, 5.585977, 46.713818], [3.159102, 2.734212, 30.284648], [3.155388, 2.734165, 38.516697], [3.164, 2.746262, 46.704317], [5.659076, 5.630324, 24.107942], [5.644585, 5.668565, 32.337671], [5.644382, 5.671801, 40.564898], [2.791092, 2.818835, 24.133816], [2.790585, 2.814565, 32.337671], [2.788228, 2.817329, 40.563858], [2.852283, 2.865445, -0.072049], [5.646636, 5.666905, 28.224247], [5.644585, 5.668565, 36.457022], [5.640391, 5.680325, 44.660647], [2.793904, 2.816696, 28.230478], [2.790585, 2.814565, 36.457022], [2.785809, 2.822423, 44.657327], [2.820301, 5.525664, 26.160492], [2.815081, 5.517877, 34.397346], [2.814361, 5.520093, 42.612122], [5.620092, 2.646229, 26.169821], [5.620089, 2.663877, 34.397346], [5.616009, 2.668401, 42.612627], [2.796162, 0.032258, 21.998842], [2.767312, 0.112782, 30.281635], [2.766089, 0.111253, 38.516697], [2.755866, 0.121734, 46.716749], [-0.038021, 2.9653, 30.280787], [-0.038919, 2.965253, 38.516697], [-0.039596, 3.003645, 46.705304]]}}, "run_times": ["r²SCAN relaxation of a strained layer in the DFT code, 4 runs (20 atoms): 52 to 90 s each on 16 vCPUs (Intel Xeon).", "r²SCAN bands and permittivity of a strained layer in the DFT code, 2 runs (20 atoms): 75 to 77 s each on 16 vCPUs (AMD EPYC).", "r²SCAN, HSE06, dielectric-dependent hybrid and spin–orbit levels of a strained layer in the DFT code, 2 runs (20 atoms): 172 to 274 s each on 16 vCPUs (AMD EPYC, Intel Xeon).", "r²SCAN relaxation of the superlattice (120 atoms): 245 s on 16 vCPUs (AMD EPYC)."]}